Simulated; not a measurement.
{"formula": "BaPb(CO3)2", "space_group": "C2/c", "property": "relaxed structure and formation energy", "method": {"name": "r²SCAN", "program": "dft", "known_error": "On oxides and halides in our tests, it missed measured formation enthalpies by 0.07 eV per atom and volumes by 1% on average. Its competing phases and elements may have used any of our builds. Put on one zero, their energies agreed within 0.13 meV per atom in nine of ten, but about one magnetic run in fifty ended in another state."}, "notes": ["A learned potential took the relaxation's first steps, and DFT finished it. No distortion of lower symmetry was looked for, except any that an order of spins or orbitals brings, so the crystal may be unstable against one.", "The values with spin–orbit coupling rest on a further run, with no atom moved. All the others leave it out. In our tests on four compounds of Pb, formation energies lay 0.12 eV per atom below measured enthalpies on average without the coupling, and 0.03 below with it.", "The hull is built from a list of measured and predicted phases of these elements, in the same method. Most of those were relaxed by a learned potential and then loosely by DFT, which in a few left the potential's cell as it was.", "Without spin–orbit coupling, which lowers free atoms of Tl, Pb, Bi and Po, the cohesive energy is too high.", "A label such as O1 counts that element's sites, in the structure's order.", "The formation energy is relative to bcc Ba, fcc Pb, graphite and O₂ molecules.", "Our list of phases has no other structure of this formula, so none was compared.", "The gap in r²SCAN is typically 20 to 30% too narrow, by our tests.", "With spin–orbit coupling a gap in r²SCAN is usually too narrow, so it needn't be nearer the real one than the gap without."], "values": {"formation_energy_eV_per_atom": -1.95, "energy_above_hull_meV_per_atom": 22, "cohesive_energy_eV_per_atom": 5.66, "band_gap_eV": 4.81, "gap_is_direct": false, "least_direct_gap_eV": 4.98, "density_g_per_cm3": 5.14, "volume_Å3_per_atom": 15.0, "magnetic_order": "none", "formation_energy_with_spin_orbit_eV_per_atom": -1.914, "band_gap_with_spin_orbit_eV": 4.27, "least_direct_gap_with_spin_orbit_eV": 4.31, "dimensions_of_bonding": 3, "is_polar": false, "nearest_neighbours_Å": {"C–O": 1.28, "Pb–O": 2.58, "Ba–O": 2.79}, "neighbours": {"Ba": "10 O at 2.79 to 2.97 Å", "Pb": "8 O at 2.58 to 2.69 Å", "C": "3 O (1 at 1.28 and 2 at 1.29 Å)", "O1": "1 C at 1.29 Å, 2 Pb at 2.58 and 2.62 Å and 1 Ba at 2.84 Å", "O2": "1 C at 1.28 Å, 1 Pb at 2.66 Å and 2 Ba at 2.84 and 2.97 Å", "O3": "1 C at 1.29 Å, 1 Pb at 2.69 Å and 2 Ba at 2.79 and 2.90 Å"}, "shortest_distances_of_other_pairs_Å": {"Ba–C": 3.2}, "lowest_mixture_of_other_formulas": [{"formula": "BaCO3", "space_group": "Pnma", "share_of_atoms": 0.5, "formation_energy_eV_per_atom": -2.45, "structure_is_from": "the Materials Project"}, {"formula": "PbCO3", "space_group": "Pnma", "share_of_atoms": 0.5, "formation_energy_eV_per_atom": -1.494, "structure_is_from": "the Materials Project"}], "energy_above_that_mixture_meV_per_atom": 22}, "structure": {"cell": {"a": 8.807, "b": 10.279, "c": 7.196, "beta": 112.89}, "sites": [["Ba", "4e", 0, 0.1462, 0.25], ["Pb", "4e", 0, 0.5982, 0.25], ["C", "8f", 0.2448, 0.3838, 0.2857], ["O", "8f", 0.1024, 0.3852, 0.1367], ["O", "8f", 0.1774, 0.2236, 0.6565], ["O", "8f", 0.1979, 0.0096, 0.6174]], "relaxed_in": "r²SCAN", "before_relaxation": {"source": "a calculated one from the Alexandria database", "space_group": "C2/c", "cell": {"a": 8.894, "b": 10.458, "c": 7.26, "beta": 112.52}, "sites": [["Ba", "4e", 0, 0.1464, 0.25], ["Pb", "4e", 0, 0.5958, 0.25], ["C", "8f", 0.246, 0.3822, 0.2821], ["O", "8f", 0.1032, 0.3832, 0.1349], ["O", "8f", 0.1771, 0.2245, 0.6591], ["O", "8f", 0.1962, 0.0115, 0.6236]]}}, "notes_on_the_results": {"notes": ["Through its 10 O, Ba shares edges with 4 Ba, 5 Pb and 4 C, and corners with 2 Pb and 2 C. Through its 8 O, Pb shares edges with 5 Ba, 2 Pb and 2 C, and corners with 2 Ba and 4 C. Through its 3 O, C shares edges with 2 Ba and 1 Pb, and corners with 1 Ba and 2 Pb.", "No moments survive from a start with parallel spins.", "The band gap is indirect, from the zone-boundary point k = (0, 1, 0) to the zone-boundary point k = (0.5, 0.5, 0). The least direct gap lies at a point near k = (0.58, 0.27, −0.21). Here k is in the reciprocal axes of the conventional cell."]}, "run_times": {"relaxation_and_ground_state": ["The learned potential PET-MAD, first guess at the structure, which DFT may not use (20 atoms): 19 s on 4 vCPUs (AMD EPYC).", "r²SCAN single point, 2 runs (20 atoms): 10 s (3×3×3 k-mesh) and 29 s (36 k-points, spin-polarised) on 4 vCPUs (Intel Xeon).", "r²SCAN relaxation, 3 runs (20 atoms): from 14 s (36 k-points, 6 steps) to 19 s (36 k-points, 5 steps) on 16 vCPUs (Intel Xeon), summing to 51 s.", "r²SCAN single point with band energies, 3 runs (20 atoms, 36 k-points): from 9 s (bands at 40 k-points) to 18 s (bands at 68 k-points) on 16 vCPUs (Intel Xeon), summing to 45 s.", "r²SCAN+SOC single point with band energies, 2 runs (20 atoms, 3×3×3 k-mesh): 7 s (with a search for the band edges over many further k-points) and 26 s (bands at 12 k-points) on 16 vCPUs.", "Together these used 38 vCPU-minutes."]}}